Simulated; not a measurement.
{"formula": "MnPtO4", "space_group": "P2_1/c", "property": "Bader charges", "method": {"name": "r²SCAN+U (U = 1.7 eV on Mn), with Bader's analysis of the density", "program": "our DFT code", "known_error": "In our tests on over 100 crystals, our DFT code's and VASP's mean charges of an element differed by 0.01 e in the median, and by about 0.3 e at most, in perchlorates, where our DFT code's match a calculation with all the electrons."}, "notes": ["Sites are numbered by element in the order of the structure's list, and are given only where an element's atoms differ by 0.05 e or more.", "A Bader charge is not an oxidation state: in a salt it's usually smaller, and in an alloy it also counts how the atoms share the space.", "Our own script averages the atoms' charges, and gives any maximum of the density on a bond between two like atoms of a non-metal or metalloid to those atoms.", "The values leave out spin–orbit coupling.", "The remaining notes are on the crystal's structure and ground state.", "In our tests on oxides, the gap in r²SCAN with a U missed measured ones by 0.5 eV on average, and was about as often too wide as too narrow.", "r²SCAN+U can choose the wrong magnetic order, or give one to a crystal that really has none."], "values": {"mean_charges_e": {"Mn": 2.05, "Pt": 1.75, "O": -0.95}, "charges_of_unlike_sites_e": {"O1": -0.98, "O2": -0.92}, "mean_basin_volumes_Å3": {"Mn": 6.7, "Pt": 12.1, "O": 10.3}}, "structure": {"cell": {"a": 5.301, "b": 4.554, "c": 5.313, "beta": 110.84}, "sites": [["Mn", "2a", 0, 0, 0], ["Pt", "2d", 0.5, 0, 0.5], ["O", "4e", 0.1307, 0.1807, 0.3439], ["O", "4e", 0.3518, 0.6549, 0.6247]], "relaxed_in": "r²SCAN+U (U = 1.7 eV on Mn)", "starting_structure": "a calculated one from the Alexandria database"}, "ground_state": {"method": "r²SCAN+U", "program": "our DFT code", "energy_above_hull_meV_per_atom": 6, "magnetic_order": "antiferromagnetic"}, "run_times": {"this_property": ["Our DFT code, r²SCAN+U single point with Bader charges (12 atoms, 288 k-points, spin-polarised): 39 s on 16 vCPUs (AMD EPYC)."]}}